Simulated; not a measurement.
{"formula": "Rb3CuTe2", "space_group": "R-3c", "property": "orbital make-up of the electronic states", "method": {"name": "r²SCAN+rVV10, with Löwdin's projections of the states", "program": "our DFT code", "known_error": "In our tests on 61 crystals, our DFT code and VASP agreed within 0.05 eV on a centre and 1 point on a share nine times in ten, but another choice of orbitals often changes a share by 10 to 60% of itself, and typically moves a centre by 0.1 eV, or by 0.3 for an early metal's d and 0.7 for a metal's p."}, "notes": ["Our DFT code projects the states on free atoms' orbitals, made orthogonal by Löwdin's method, and our own script averages over energy, so counts and shares are approximate.", "A shell's centre is the mean energy of the middle 80% of its filled states, over all its element's atoms, and its marks are the means around their 10% and 90% points. Its count includes its share of the bonds, so a formally empty shell has one too.", "Energies are from the valence-band top, and states are counted down to −12 eV, or −17 for Rb 4p, Te 5s and Te 5p. A shell may have gaps between its marks, so its centre is a mean and needn't be a level. Weight in a distant band can pull a mark far out, and the centre too.", "The shares of the highest filled and the lowest empty state are means over any states that are degenerate with them. Those within 0.3 eV can differ, since a flatter band nearby can outweigh that state.", "These states are calculated without spin–orbit coupling, which would split Rb 4p and Te 5p.", "The remaining notes are on the crystal's structure and ground state.", "r²SCAN+rVV10 puts Cu's and Ag's filled d levels too high, so such a compound's gap is typically 0.6 to 1.1 eV too narrow, and can close.", "With spin–orbit coupling a gap in r²SCAN+rVV10 is usually too narrow, so it needn't be nearer the real one than the gap without."], "caution": "Some of these results are doubtful; see the notes after them.", "structure": {"cell": {"a": 9.825, "c": 19.103}, "sites": [["Rb", "18e", 0.288, 0, 0.25], ["Cu", "6b", 0, 0, 0], ["Te", "12c", 0, 0, 0.1267]], "relaxed_in": "r²SCAN+rVV10", "starting_structure": "a calculated one from the Alexandria database"}, "values": {"filled_shells": {"Rb 4p": {"electrons_per_atom": 6.0, "centre_eV": -11.11, "lower_mark_eV": -11.3, "upper_mark_eV": -11.0}, "Cu 3d": {"electrons_per_atom": 9.8, "centre_eV": -1.24, "lower_mark_eV": -2.0, "upper_mark_eV": -0.4}, "Te 5s": {"electrons_per_atom": 1.8, "centre_eV": -9.53, "lower_mark_eV": -10.4, "upper_mark_eV": -8.9}, "Te 5p": {"electrons_per_atom": 5.2, "centre_eV": -1.02, "lower_mark_eV": -2.5, "upper_mark_eV": -0.1}}, "shares_within_0.3_eV_of_the_valence_band_top_percent": {"Te 5p": 64, "Cu 3d": 31, "the rest": 6}, "shares_within_0.3_eV_of_the_conduction_band_bottom_percent": {"Te 5s": 19, "Te 5p": 8, "Cu 3d": 6, "the rest": 68}, "shares_of_the_highest_filled_state_percent": {"Te 5p": 70, "Cu 3d": 28, "the rest": 3}, "shares_of_the_lowest_empty_state_percent": {"Te 5s": 21, "Cu 3d": 6, "Te 5p": 4, "the rest": 69}}, "ground_state": {"method": "r²SCAN+rVV10", "program": "our DFT code", "energy_above_hull_meV_per_atom": 57, "magnetic_order": "none"}, "notes_on_the_results": {"notes": ["The highest energy at which Rb 4p holds most of the states is −10.98 eV, and the next band begins 1.05 eV above that.", "The rest of the states lies in shells that aren't named, such as most elements' outer s, or in no orbital, as between the atoms. At the conduction-band bottom it is so large that the named shells are a poor description. Most metals' empty p shells aren't projected on, so their neighbours' counts and shares take in part of that weight."]}, "run_times": {"this_property": ["Our DFT code, r²SCAN+rVV10 single point with density of states (12 atoms, 4×4×4 k-mesh, 7×7×7 k-mesh for the density of states): 35 s on 16 vCPUs (Intel Xeon)."]}}